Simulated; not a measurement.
{"material": "P4₂/ncm AuBr(001) on P-43n Ag₃PO₄(100)", "family": "junctions of semiconductors and insulators", "design": {"substrate": "Ag3PO4", "film": "AuBr", "fit": 1}, "method": "One abrupt interface between two stoichiometric slabs in vacuum, at 0 K, with the film strained to the substrate. Indices are on the axes of each space group's standard setting. Each crystal was relaxed beforehand in r²SCAN+rVV10 in VASP. The learned potential PET-MAD ranked its faces and endings, and with D3 chose the arrangement, and but for magnetic metals and some other magnets set the film's thinning and inner displacements and each slab's far face, which DFT holds as they are. r²SCAN+rVV10 in our DFT code (PAW, 480 eV, dipole correction) relaxed up to 6 Å on each side of the interface, and the same atoms of each slab alone, for up to three pairs of endings. The values are those of the pair with the highest work of separation less the cost of its two cuts, which is the potential's less what the bare slabs gain in DFT. Band edges are those of the unstrained bulk crystals in HSE06, plus any spin–orbit shift from r²SCAN in VASP, lined up by the atoms' potentials in each slab's middle, and followed to the interface along any field there.", "check_against_measurements": {"summary": "The valence offsets were compared with published measurements on 103 pairs, whatever face was measured, and the conduction offsets on 40, many of them derived from measured gaps. They were 0.91 and 0.93 eV off (root mean square). Half of the valence offsets were within 0.38 eV, but 19 missed by over 1 eV, and the worst by 3.9 eV. Sorted afterwards, those with a face that is said to be made neutral by a partly filled plane, or with a warning of a field, did no better than predicting no change, and those with a gap of over 6 eV were about 1.2 eV off. The work and the dipole are unchecked. About a fifth of the library was added after this comparison: most of its magnets, ordered alloys and semimetals, every crystal of over 24 atoms, and those with Pr, Nd or a noble gas.", "properties": {"valence offset": {"bar": "missed, with a mean error in a change of 0.92 eV, against a bar of 0.35 and 1.76 for predicting no change", "least_change_taken_as_resolved": "0.95 eV"}, "conduction offset": {"bar": "missed, with a mean error in a change of 0.70 eV, against a bar of 0.35 and 1.42 for predicting no change", "least_change_taken_as_resolved": "0.95 eV"}}}, "warnings": ["Nothing tests how far the two crystals would react in time, or whether this interface could be grown. Other faces, endings or oxygen contents can give very different values."], "caution": "Some of these results are doubtful; see the notes after them.", "substrate": {"formula": "Ag3PO4", "space_group": "P-43n", "lattice_lengths_A": [5.982, 5.982, 5.982], "face": "(100)", "cells_in_the_ending": 2, "outer_planes_before_relaxing": "Ag, O₄ at 0.6 Å, Ag₄P₂ at 1.5 Å, O₄ at 2.4 Å", "on_the_relaxed_bare_face": "each element's outermost atom lies at a depth of 0.0 Å for Ag, 0.1 Å for O and 1.0 Å for P", "hse06_gap_eV": 1.77, "r2scan_rvv10_gap_without_spin_orbit_coupling_eV": 0.56, "spin_orbit_coupling_included": true, "bare_ionisation_energy_eV": 6.78, "bare_electron_affinity_eV": 5.01}, "film": {"formula": "AuBr", "space_group": "P4_2/ncm", "lattice_lengths_A": [4.184, 4.184, 12.564], "face": "(001)", "cells_in_the_ending": 1, "outer_planes_before_relaxing": "Br, Au₂ at 2.0 Å", "on_the_relaxed_bare_face": "each element's outermost atom lies at a depth of 0.0 Å for Br and 2.0 Å for Au", "note": "The lattice lengths are the unstrained crystal's, and the bare levels the strained film's.", "hse06_gap_eV": 2.5, "r2scan_rvv10_gap_without_spin_orbit_coupling_eV": 1.82, "spin_orbit_coupling_included": true, "bare_ionisation_energy_eV": 5.78, "bare_electron_affinity_eV": 3.28}, "fit": "4 cells of AuBr(001) on 2 of Ag₃PO₄(100), with [010] along [011], in 71.6 Å² and 176 atoms; the film is strained by +1.1% and +1.1% in the plane and −0.9% along its normal", "values": {"valence_offset_eV": 0.07, "conduction_offset_eV": 0.81, "work_of_separation_J_per_m2": 0.4, "shortest_distance_across_A": 2.89, "interface_dipole_eV": -0.93, "alignment": "between types I and II, as the two valence edges are nearly level"}, "standard_errors": {}, "definitions": {"valence_offset_eV": "The film's valence edge less the substrate's.", "conduction_offset_eV": "The film's conduction edge less the substrate's.", "work_of_separation_J_per_m2": "The energy to part the interface into two relaxed slabs, with the film still strained.", "shortest_distance_across_A": "The shortest distance between an atom of the substrate and one of the film.", "interface_dipole_eV": "How far joining raises the film's levels against the substrate's, from where a common vacuum level puts them."}, "search": ["the learned potential PET-MAD, with D3's dispersion, relaxed 32 placings, and has a work of separation of 0.41 J/m² for this one", "Ag₃PO₄(100) is made neutral by a partly filled outer plane, and ends, before relaxing and in 2 cells of its face, in Ag, O₄ at 0.6 Å, Ag₄P₂ at 1.5 Å, O₄ at 2.4 Å", "AuBr ends, before relaxing and in one cell of its face, in Br, Au₂ at 2.0 Å"], "other_endings": [], "bonding": "shortest distance across 2.89 Å (Br–Ag, the film's atom first); contacts within 1.17 times their covalent radii and 0.7 Å of both atoms' shortest: Br–Ag 4.2 per nm² at 2.89–2.94 Å", "structure": {"cell_A": [[5.982, 5.982, 0.0], [-5.982, 5.982, 0.0], [0.0, 0.0, 56.0]], "symbols": "Ag O O O O Ag Ag P Ag Ag P O O O O Ag Ag O O O O Ag Ag P Ag Ag P O O O O Ag Ag O O O O Ag Ag P Ag Ag P O O O O Ag Ag O O O O Ag Ag P Ag Ag P O O O O Ag Ag O O O O Ag Ag P Ag Ag P O O O O Ag Ag O O O O Ag Ag P Ag Ag P O O O O Ag Ag O O O O Ag Ag P Ag Ag P O O O O Ag Ag O O O O Ag Ag P Ag Ag P O O O O Ag Br Au Au Br Br Au Au Br Br Au Au Br Br Au Au Br Br Au Au Br Br Au Au Br Br Au Au Br Br Au Au Br Br Au Au Br Br Au Au Br Br Au Au Br Br Au Au Br", "substrate_atoms": 128, "positions_from_the_learned_potential_A": [[2.97, 5.97, 7.4], [2.2, 4.0, 7.5], [-1.96, 8.13, 7.55], [1.96, 9.79, 7.56], [3.77, 7.93, 7.5], [-0.01, 10.33, 8.49], [0.01, 7.54, 8.48], [-2.92, 8.98, 8.35], [0.11, 4.35, 8.45], [-0.11, 1.56, 8.45], [2.92, 8.94, 8.36], [-2.1, 9.85, 9.38], [2.02, 2.11, 9.13], [-2.01, 3.83, 9.13], [2.1, 8.08, 9.4], [2.99, 5.97, 10.22], [-2.99, 5.97, 9.84], [0.89, 5.08, 10.6], [-0.94, 6.82, 10.59], [-5.04, 5.12, 10.6], [5.09, 6.86, 10.59], [-1.57, 8.96, 11.47], [1.49, 2.96, 11.38], [-5.95, 5.99, 11.49], [-1.59, 3.01, 11.38], [1.47, 8.96, 11.48], [-0.04, 5.95, 11.49], [-0.85, 11.07, 12.39], [0.9, 0.95, 12.37], [-0.91, 5.02, 12.37], [0.84, 6.85, 12.38], [2.99, 5.98, 12.98], [-2.99, 5.98, 12.98], [2.1, 3.88, 13.59], [-2.1, 8.08, 13.59], [-3.88, 3.88, 13.59], [-2.1, 2.1, 13.59], [-0.0, 10.47, 14.48], [0.0, 7.48, 14.48], [2.99, 2.99, 14.48], [-0.0, 4.49, 14.48], [0.0, 1.5, 14.48], [-2.99, 2.99, 14.48], [3.88, 3.88, 15.37], [-3.88, 8.08, 15.37], [-2.1, 3.88, 15.37], [2.1, 8.08, 15.37], [2.99, 5.98, 15.97], [-2.99, 5.98, 15.97], [0.89, 5.09, 16.58], [-0.89, 6.88, 16.58], [-5.09, 5.09, 16.58], [-0.89, 0.89, 16.58], [-1.5, 8.97, 17.47], [1.5, 2.99, 17.47], [0.0, 0.0, 17.47], [-1.5, 2.99, 17.47], [1.5, 8.97, 17.47], [0.0, 5.98, 17.47], [5.09, 5.09, 18.36], [0.89, 0.89, 18.36], [-0.89, 5.09, 18.36], [0.89, 6.88, 18.36], [2.99, 5.98, 18.97], [-2.99, 5.98, 18.97], [2.1, 3.88, 19.57], [-2.1, 8.08, 19.57], [-3.88, 3.88, 19.57], [-2.1, 2.1, 19.57], [-0.0, 10.47, 20.46], [0.0, 7.48, 20.46], [2.99, 2.99, 20.46], [-0.0, 4.49, 20.46], [0.0, 1.5, 20.46], [-2.99, 2.99, 20.46], [3.88, 3.88, 21.35], [-3.88, 8.08, 21.35], [-2.1, 3.88, 21.35], [2.1, 8.08, 21.35], [2.99, 5.98, 21.96], [-2.99, 5.98, 21.96], [0.89, 5.09, 22.56], [-0.89, 6.88, 22.56], [-5.09, 5.09, 22.56], [-0.89, 0.89, 22.56], [-1.5, 8.97, 23.45], [1.5, 2.99, 23.45], [0.0, 0.0, 23.45], [-1.5, 2.99, 23.45], [1.5, 8.97, 23.45], [0.0, 5.98, 23.45], [5.09, 5.09, 24.35], [0.89, 0.89, 24.35], [-0.89, 5.09, 24.35], [0.89, 6.88, 24.35], [2.99, 5.98, 24.95], [-2.99, 5.98, 24.95], [2.01, 3.9, 25.57], [-2.16, 8.11, 25.49], [2.12, 9.83, 25.58], [-2.05, 2.09, 25.52], [0.03, 10.01, 26.42], [0.01, 7.04, 26.43], [2.98, 3.03, 26.43], [-0.02, 4.06, 26.5], [0.04, 1.06, 26.46], [3.01, 8.9, 26.45], [3.92, 3.97, 27.22], [-3.82, 8.14, 27.4], [-2.09, 3.83, 27.36], [2.13, 7.98, 27.31], [2.96, 5.95, 28.44], [-3.03, 5.96, 27.73], [0.85, 5.06, 28.68], [-0.92, 6.9, 28.45], [0.92, 11.01, 28.56], [-0.88, 0.89, 28.51], [-1.65, 9.0, 29.44], [1.14, 2.98, 29.47], [-0.03, 11.91, 29.43], [-1.71, 3.01, 29.58], [1.19, 8.95, 29.4], [-0.08, 6.05, 29.47], [5.04, 5.04, 30.26], [0.89, 0.9, 30.28], [-1.07, 5.19, 30.29], [0.77, 7.01, 30.3], [-3.05, 6.11, 30.52], [1.41, 1.6, 48.6], [-0.08, 1.6, 46.63], [-0.09, 4.59, 46.63], [-1.58, 1.6, 44.66], [1.41, 1.6, 42.39], [-1.58, 3.1, 40.42], [1.41, 3.1, 40.42], [-1.58, 1.6, 38.45], [1.29, 1.55, 36.13], [-0.16, 1.6, 34.12], [-0.03, 4.58, 34.18], [4.27, 7.58, 32.15], [4.4, 4.59, 48.6], [2.91, 4.59, 46.63], [2.9, 7.58, 46.63], [1.41, 4.59, 44.66], [4.41, 4.59, 42.39], [1.41, 6.09, 40.42], [4.41, 6.09, 40.42], [1.41, 4.59, 38.45], [4.41, 4.64, 36.24], [2.95, 4.59, 34.25], [2.87, 7.56, 34.21], [1.52, 4.51, 32.24], [-1.58, 4.59, 48.6], [-3.07, 4.59, 46.63], [-3.08, 7.58, 46.63], [-4.57, 4.59, 44.66], [-1.58, 4.59, 42.39], [-4.57, 6.09, 40.42], [-1.58, 6.09, 40.42], [-4.57, 4.59, 38.45], [-1.48, 4.64, 36.18], [-3.02, 4.56, 34.27], [-3.13, 7.6, 34.24], [1.45, 10.32, 32.32], [1.41, 7.58, 48.6], [-0.08, 7.58, 46.63], [-0.09, 10.57, 46.63], [-1.58, 7.58, 44.66], [1.41, 7.58, 42.39], [-1.58, 9.08, 40.42], [1.41, 9.08, 40.42], [-1.58, 7.58, 38.45], [1.45, 7.54, 36.24], [-0.1, 7.58, 34.31], [-0.05, 10.57, 34.29], [-1.59, 7.82, 32.32]], "relaxed_positions_A": [[2.97, 5.97, 7.4], [2.2, 4.0, 7.5], [-1.96, 8.13, 7.55], [1.96, 9.79, 7.56], [3.77, 7.93, 7.5], [-0.01, 10.33, 8.49], [0.01, 7.54, 8.48], [-2.92, 8.98, 8.35], [0.11, 4.35, 8.45], [-0.11, 1.56, 8.45], [2.92, 8.94, 8.36], [-2.1, 9.85, 9.38], [2.02, 2.11, 9.13], [-2.01, 3.83, 9.13], [2.1, 8.08, 9.4], [2.99, 5.97, 10.22], [-2.99, 5.97, 9.84], [0.89, 5.08, 10.6], [-0.94, 6.82, 10.59], [-5.04, 5.12, 10.6], [5.09, 6.86, 10.59], [-1.57, 8.96, 11.47], [1.49, 2.96, 11.38], [-5.95, 5.99, 11.49], [-1.59, 3.01, 11.38], [1.47, 8.96, 11.48], [-0.04, 5.95, 11.49], [-0.85, 11.07, 12.39], [0.9, 0.95, 12.37], [-0.91, 5.02, 12.37], [0.84, 6.85, 12.38], [2.99, 5.98, 12.98], [-2.99, 5.98, 12.98], [2.1, 3.88, 13.59], [-2.1, 8.08, 13.59], [-3.88, 3.88, 13.59], [-2.1, 2.1, 13.59], [0.0, 10.47, 14.48], [0.0, 7.48, 14.48], [2.99, 2.99, 14.48], [0.0, 4.49, 14.48], [0.0, 1.5, 14.48], [-2.99, 2.99, 14.48], [3.88, 3.88, 15.37], [-3.88, 8.08, 15.37], [-2.1, 3.88, 15.37], [2.1, 8.08, 15.37], [2.99, 5.98, 15.97], [-2.99, 5.98, 15.97], [0.89, 5.09, 16.58], [-0.89, 6.88, 16.58], [-5.09, 5.09, 16.58], [-0.89, 0.89, 16.58], [-1.5, 8.97, 17.47], [1.5, 2.99, 17.47], [0.0, 0.0, 17.47], [-1.5, 2.99, 17.47], [1.5, 8.97, 17.47], [0.0, 5.98, 17.47], [5.09, 5.09, 18.36], [0.89, 0.89, 18.36], [-0.89, 5.09, 18.36], [0.89, 6.88, 18.36], [2.99, 5.98, 18.97], [-2.99, 5.98, 18.97], [2.1, 3.88, 19.57], [-2.1, 8.08, 19.57], [-3.88, 3.88, 19.57], [-2.1, 2.1, 19.57], [0.0, 10.47, 20.46], [0.0, 7.48, 20.46], [2.99, 2.99, 20.46], [0.0, 4.49, 20.46], [0.0, 1.5, 20.46], [-2.99, 2.99, 20.46], [3.88, 3.88, 21.35], [-3.88, 8.08, 21.35], [-2.1, 3.88, 21.35], [2.1, 8.08, 21.35], [2.99, 5.98, 21.96], [-2.99, 5.98, 21.96], [0.89, 5.09, 22.56], [-0.89, 6.88, 22.56], [-5.09, 5.09, 22.56], [-0.89, 0.89, 22.56], [-1.5, 8.97, 23.45], [1.5, 2.99, 23.45], [0.0, 0.0, 23.45], [-1.5, 2.99, 23.45], [1.5, 8.97, 23.45], [0.0, 5.98, 23.45], [5.09, 5.09, 24.35], [0.89, 0.89, 24.35], [-0.89, 5.09, 24.35], [0.89, 6.88, 24.35], [2.99, 5.98, 24.95], [-2.99, 5.98, 24.95], [2.01, 3.89, 25.61], [-2.16, 8.11, 25.52], [2.12, 9.83, 25.59], [-2.04, 2.09, 25.56], [0.04, 10.14, 26.42], [-0.02, 7.17, 26.43], [2.99, 3.03, 26.45], [-0.04, 4.2, 26.51], [0.08, 1.18, 26.46], [3.01, 8.9, 26.47], [3.93, 3.97, 27.24], [-3.79, 8.13, 27.45], [-2.1, 3.83, 27.41], [2.13, 7.98, 27.33], [2.96, 5.94, 28.27], [-3.04, 5.96, 27.72], [0.84, 5.06, 28.7], [-0.92, 6.92, 28.48], [0.93, 10.99, 28.6], [-0.85, 0.89, 28.52], [-1.59, 9.0, 29.42], [1.21, 2.97, 29.48], [-0.02, 11.9, 29.45], [-1.64, 2.98, 29.55], [1.27, 8.92, 29.41], [-0.08, 6.05, 29.49], [5.03, 5.03, 30.27], [0.88, 0.88, 30.32], [-1.08, 5.18, 30.31], [0.76, 7.0, 30.34], [-3.06, 6.1, 30.53], [1.41, 1.61, 48.56], [-0.09, 1.6, 46.58], [-0.09, 4.6, 46.58], [-1.58, 1.61, 44.62], [1.41, 1.61, 42.34], [-1.58, 3.1, 40.37], [1.41, 3.1, 40.37], [-1.58, 1.61, 38.4], [1.27, 1.55, 36.08], [-0.17, 1.6, 34.06], [-0.04, 4.58, 34.13], [4.26, 7.58, 32.11], [4.4, 4.6, 48.56], [2.91, 4.6, 46.58], [2.9, 7.59, 46.58], [1.41, 4.6, 44.62], [4.4, 4.6, 42.34], [1.41, 6.09, 40.37], [4.4, 6.09, 40.37], [1.41, 4.6, 38.4], [4.38, 4.64, 36.22], [2.94, 4.6, 34.22], [2.87, 7.57, 34.17], [1.51, 4.49, 32.2], [-1.58, 4.6, 48.56], [-3.08, 4.6, 46.58], [-3.08, 7.59, 46.58], [-4.57, 4.6, 44.62], [-1.58, 4.6, 42.34], [-4.57, 6.09, 40.37], [-1.58, 6.09, 40.37], [-4.57, 4.6, 38.4], [-1.49, 4.66, 36.14], [-3.03, 4.56, 34.22], [-3.13, 7.6, 34.2], [1.41, 10.31, 32.32], [1.41, 7.59, 48.56], [-0.09, 7.59, 46.58], [-0.09, 10.58, 46.58], [-1.58, 7.59, 44.62], [1.41, 7.59, 42.34], [-1.58, 9.08, 40.37], [1.41, 9.08, 40.37], [-1.58, 7.59, 38.4], [1.46, 7.55, 36.21], [-0.08, 7.57, 34.28], [-0.09, 10.57, 34.27], [-1.57, 7.81, 32.31]], "largest_force_eV_per_A": 0.034}, "notes_on_the_results": {"warnings": ["Ag₃PO₄'s bare levels, and so the dipole, are those of its partly filled plane, and may be far from a real surface's. So may the line-up, where the crystals hardly bond.", "The calculated cell of AuBr differs in shape from its measured one by over 5%, so the fit and the strains may not be the real crystal's."]}, "run_times": ["structure search with the learned potential PET-MAD and D3 (176 atoms): 724 s on 16 vCPUs (AMD EPYC).", "r²SCAN+rVV10 potentials and edges of a bulk crystal in our DFT code, 2 runs (8 to 16 atoms): 5 to 12 s each on 16 vCPUs (AMD EPYC, Intel Xeon).", "HSE06 band edges of a bulk crystal in our DFT code, 2 runs (8 to 16 atoms): 9 to 15 s each on 16 vCPUs (AMD EPYC).", "r²SCAN+rVV10 relaxation of a slab in our DFT code, 3 runs (48 to 176 atoms): 20 to 804 s each on 16 vCPUs (AMD EPYC, Intel Xeon).", "r²SCAN+rVV10 single point of a slab in our DFT code (176 atoms): 395 s on 60 vCPUs (Intel Xeon).", "r²SCAN+rVV10 single point of a slab in our DFT code, 2 runs (48 to 128 atoms): 51 to 253 s each on 16 vCPUs (AMD EPYC)."]}